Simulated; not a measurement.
{"formula": "AgAu3Zn8", "space_group": "Fmmm", "property": "relaxed structure and formation energy", "method": {"name": "r²SCAN", "program": "our DFT code", "known_error": "On alloys and other crystals with few anions or none in our tests, it missed measured formation enthalpies by 0.05 eV per atom and volumes by 1.5% on average. Its competing phases and elements may have used any of our builds. Put on one zero, their energies agreed within 0.13 meV per atom in nine of ten, but about one magnetic run in fifty ended in another state."}, "notes": ["The values with spin–orbit coupling rest on a further run, with no atom moved. All the others leave it out. In our tests on six compounds, our DFT code and VASP differed by 0.01 eV per atom on average in the coupling's effect on the formation energy.", "The hull is built from a list of measured and predicted phases of these elements, in the same method. Most of those were relaxed by a learned potential and then loosely by DFT, which in a few left the potential's cell as it was.", "In our tests the cohesive energies of 22 transition metals missed by 0.4 eV per atom on average, and a compound carries its elements' errors in proportion.", "The states at the Fermi level are averaged over about 0.1 eV.", "A label such as Au1 counts that element's sites, in the structure's order.", "The formation energy is relative to fcc Ag, fcc Au and hcp Zn.", "Our list of phases has no other structure of this formula, so none was compared."], "values": {"formation_energy_eV_per_atom": -0.121, "energy_above_hull_meV_per_atom": 52, "cohesive_energy_eV_per_atom": 2.2, "band_gap_eV": 0.0, "states_at_fermi_level_per_eV_per_atom": 0.31, "unenhanced_sommerfeld_coefficient_mJ_per_K2_per_mol_of_atoms": 0.73, "density_g_per_cm3": 10.19, "volume_Å3_per_atom": 16.59, "magnetic_order": "none", "formation_energy_with_spin_orbit_eV_per_atom": -0.131, "band_gap_with_spin_orbit_eV": 0.0, "states_at_fermi_level_with_spin_orbit_per_eV_per_atom": 0.31, "dimensions_of_bonding": 3, "is_polar": false, "nearest_neighbours_Å": {"Au–Zn": 2.61, "Ag–Zn": 2.63}, "neighbours": {"Ag": "8 Zn (4 at 2.63 and 4 at 2.68 Å) and 2 Au at 3.14 Å", "Au1": "8 Zn (4 at 2.61 and 4 at 2.70 Å) and 2 Ag at 3.14 Å", "Au2": "8 Zn (4 at 2.62 and 4 at 2.68 Å) and 2 Au at 3.14 Å", "Zn1": "3 Au (1 at 2.61 and 2 at 2.68 Å), 1 Ag at 2.63 Å and 7 Zn at 2.80 to 3.14 Å", "Zn2": "3 Au (2 at 2.62 and 1 at 2.70 Å), 1 Ag at 2.68 Å and 7 Zn at 2.80 to 3.19 Å"}, "lowest_mixture_of_other_formulas": [{"formula": "AuZn3", "space_group": "Pm-3n", "share_of_atoms": 0.667, "formation_energy_eV_per_atom": -0.18, "structure_is_from": "the Materials Project"}, {"formula": "AgAuZn2", "space_group": "Fm-3m", "share_of_atoms": 0.333, "formation_energy_eV_per_atom": -0.158, "structure_is_from": "the Materials Project"}], "energy_above_that_mixture_meV_per_atom": 52}, "structure": {"cell": {"a": 6.279, "b": 8.806, "c": 14.405}, "sites": [["Ag", "4a", 0, 0, 0], ["Au", "4b", 0, 0, 0.5], ["Au", "8f", 0.25, 0.25, 0.25], ["Zn", "16m", 0, 0.2486, 0.4009], ["Zn", "16n", 0.2462, 0, 0.1516]], "relaxed_in": "r²SCAN", "before_relaxation": {"source": "a calculated one from the Alexandria database", "space_group": "Fmm2", "cell": {"a": 8.202, "b": 9.08, "c": 12.199}, "sites": [["Ag", "4a", 0, 0, 0], ["Au", "4a", 0, 0, 0.4817], ["Au", "8b", 0.25, 0.25, 0.2402], ["Zn", "8c", 0, 0.2429, 0.6037], ["Zn", "8c", 0, 0.2441, 0.8772], ["Zn", "8d", 0.2382, 0, 0.6276], ["Zn", "8d", 0.2414, 0, 0.8539]]}}, "notes_on_the_results": {"notes": ["DFT reaches this structure both by itself and after a learned potential has taken the relaxation's first steps. No distortion of lower symmetry was looked for, except any that an order of spins or orbitals brings, so the crystal may be unstable against one.", "The crystal's relaxation began in space group Fmm2 with 12 atoms in the primitive cell, and ended within 0.03 Å of the higher symmetry of space group Fmmm.", "No lower state came from starting with parallel spins."]}, "run_times": {"relaxation_and_ground_state": ["The learned potential PET-MAD, first guess at the structure, which DFT may not use (12 atoms): 12 s on 4 vCPUs (AMD EPYC).", "Our DFT code, r²SCAN single point, 5 runs (12 atoms): from 27 s (48 k-points, spin-polarised) to 66 s (189 k-points, spin-polarised, light settings) on 4 vCPUs (Intel Xeon), summing to 3.3 min.", "Our DFT code, r²SCAN relaxation, 5 runs (12 atoms): from 16 s (192 k-points, 3 steps) to 49 s (504 k-points, 5 steps) on 16 vCPUs (Intel Xeon), summing to 2.8 min.", "Our DFT code, r²SCAN relaxation, 2 runs (12 atoms, 75 k-points): 25 s (2 steps) and 28 s (7 steps) on 4 vCPUs (Intel Xeon).", "Our DFT code, r²SCAN single point with band energies (12 atoms, 240 k-points, bands at 195 k-points): 19 s on 16 vCPUs (AMD EPYC).", "Our DFT code, r²SCAN single point with density of states (12 atoms, 96 k-points, 768-point k-mesh for the density of states): 25 s on 16 vCPUs (Intel Xeon).", "Our DFT code, r²SCAN+SOC single point with density of states (12 atoms, 96 k-points, 768-point k-mesh for the density of states): 94 s on 16 vCPUs (Intel Xeon).", "Together these used 99 vCPU-minutes."]}}